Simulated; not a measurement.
{"series": "Substitutes for In, and its vacancy, at the 90° Shockley partial (In core; double period) in InP", "what_changes": "the defect", "about": "These values are gathered from the members' own records, and the series may have further members that aren't given here. A pair of members is compared in the methods that have both. The methods disagree on it if two put it in opposite orders, each by more than any stated margin, and it's otherwise too close to tell if one is within that margin. Signs are counted likewise. A percentage is null where the mean size is within the margin. Agreement between methods doesn't show that they're right.", "quantities": [{"quantity": "the binding energy at the best place found, with the Fermi level at mid-gap unless a note says otherwise, in eV (positive for attraction)", "methods_and_checks": ["Plane-wave PAW DFT, on periodic arrays of dislocations 1 to 4 nm apart. r²SCAN relaxed the structures, and the other methods are single points. This kind of calculation missed its small check against measurements. In Si, r²SCAN binds neutral O 44% and neutral B 90% more strongly than measured, and neutral Au 53% more weakly, though measurements average over sites. A weaker check of sites, mostly against images of nitride alloys, passed with 9 of 10: in eight cases in GaN, AlN and diamond (four from one experiment) r²SCAN puts the solute on the observed side of the core, as its size alone would, and in GaN it picks the dislocation that gathers more Al, but not the one that gathers more Mg. Binding energies in other hosts, and the charge levels, are unchecked."], "members": [{"member": "vacancy", "note": "Its charge is +1 at the core and +1 in the perfect crystal. Its Fermi level is 64% of the way up the gap. Its record lists doubts.", "r²SCAN": 2.26, "HSE06": 2.3, "dielectric-dependent r²SCAN hybrid": 2.35}, {"member": "Be", "note": "Its charge is +1 at the core and −1 in the perfect crystal. Its Fermi level is 64% of the way up the gap. Its record lists doubts."}, {"member": "B", "note": "Its charge is +2 at the core and 0 in the perfect crystal. Its Fermi level is 64% of the way up the gap. Its record lists doubts.", "dielectric-dependent r²SCAN hybrid": 0.5}, {"member": "C", "note": "Its charge is +1 at the core and +1 in the perfect crystal. Its Fermi level is 64% of the way up the gap. The guest has left its site and is bonded to In, as when it changes places with a neighbour, both at the core and in the perfect crystal. Its record lists doubts.", "r²SCAN": 1.79, "HSE06": 1.88, "dielectric-dependent r²SCAN hybrid": 1.88}, {"member": "Mg", "note": "Its charge is +1 at the core and −1 in the perfect crystal. Its Fermi level is 64% of the way up the gap. Its record lists doubts.", "HSE06": 0.5}, {"member": "Al", "note": "Its Fermi level is 64% of the way up the gap.", "r²SCAN": 0.16, "HSE06": 0.17, "dielectric-dependent r²SCAN hybrid": 0.17}, {"member": "Si", "note": "Its charge is +1 at the core and +1 in the perfect crystal. Its Fermi level is 64% of the way up the gap. Its record lists doubts.", "r²SCAN": 0.67, "HSE06": 0.72, "dielectric-dependent r²SCAN hybrid": 0.71}, {"member": "P", "note": "Its charge is +2 at the core and +2 in the perfect crystal. Its Fermi level is 64% of the way up the gap. Its record lists doubts.", "r²SCAN": 1.94, "HSE06": 2.02, "dielectric-dependent r²SCAN hybrid": 2.03}, {"member": "Ti", "note": "Its charge is +1 at the core and 0 in the perfect crystal. Its Fermi level is 64% of the way up the gap. Its record lists doubts."}, {"member": "Cr", "note": "Its charge is +1 at the core and −1 in the perfect crystal. Its Fermi level is 64% of the way up the gap. Its record lists doubts."}, {"member": "Mn", "note": "Its charge is +1 at the core and −1 in the perfect crystal. Its Fermi level is 64% of the way up the gap. Its record lists doubts.", "r²SCAN": 0.3, "HSE06": 0.5}, {"member": "Fe", "note": "Its charge is +1 at the core and −1 in the perfect crystal. Its Fermi level is 64% of the way up the gap. Its record lists doubts."}, {"member": "Ni", "note": "Its charge is +2 at the core and −1 in the perfect crystal. Its Fermi level is 64% of the way up the gap. Its record lists doubts."}, {"member": "Cu", "note": "Its charge is 0 at the core and −2 in the perfect crystal. Its Fermi level is 64% of the way up the gap.", "r²SCAN": 1.11, "HSE06": 1.37, "dielectric-dependent r²SCAN hybrid": 1.14}, {"member": "Ga", "note": "Its Fermi level is 64% of the way up the gap.", "r²SCAN": 0.17, "HSE06": 0.17, "dielectric-dependent r²SCAN hybrid": 0.17}, {"member": "Ge", "note": "Its charge is +1 at the core and +1 in the perfect crystal. Its Fermi level is 64% of the way up the gap. Its record lists doubts.", "r²SCAN": 0.91, "HSE06": 0.93, "dielectric-dependent r²SCAN hybrid": 0.95}, {"member": "As", "note": "Its charge is +2 at the core and +1 in the perfect crystal. Its Fermi level is 64% of the way up the gap. Its record lists doubts.", "r²SCAN": 1.8, "HSE06": 1.95, "dielectric-dependent r²SCAN hybrid": 1.85}, {"member": "Cd", "note": "Its charge is +1 at the core and −1 in the perfect crystal. Its Fermi level is 64% of the way up the gap. Its record lists doubts."}, {"member": "Sn", "note": "Its charge is +1 at the core and +1 in the perfect crystal. Its Fermi level is 64% of the way up the gap. Its record lists doubts.", "r²SCAN": 0.83, "HSE06": 0.84, "dielectric-dependent r²SCAN hybrid": 0.86}, {"member": "Au", "note": "Its charge is +2 at the core and −2 in the perfect crystal. Its Fermi level is 64% of the way up the gap. Its record lists doubts."}]}]}